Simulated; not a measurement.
{"formula": "AgMgPt2O6", "space_group": "Cmmm", "property": "Bader charges", "method": {"name": "r²SCAN, with Bader's analysis of the density", "program": "our DFT code", "known_error": "In our tests on over 100 crystals, our DFT code's and VASP's mean charges of an element differed by 0.01 e in the median, and by about 0.3 e at most, in perchlorates, where our DFT code's match a calculation with all the electrons."}, "notes": ["Sites are numbered by element in the order of the structure's list, and are given only where an element's atoms differ by 0.05 e or more.", "A Bader charge is not an oxidation state: in a salt it's usually smaller, and in an alloy it also counts how the atoms share the space.", "Our own script averages the atoms' charges, and gives any maximum of the density on a bond between two like atoms of a non-metal or metalloid to those atoms.", "The values leave out spin–orbit coupling.", "The remaining notes are on the crystal's structure and ground state.", "r²SCAN can choose the wrong magnetic order, or give one to a crystal that really has none."], "caution": "The crystal's structure or ground state is in some doubt; see the notes after the results.", "structure": {"cell": {"a": 7.218, "b": 10.057, "c": 3.171}, "sites": [["Ag", "2a", 0, 0, 0], ["Mg", "2b", 0.5, 0, 0], ["Pt", "4f", 0.25, 0.25, 0.5], ["O", "4j", 0, 0.3477, 0.5], ["O", "8p", 0.2221, 0.1292, 0]], "relaxed_in": "r²SCAN", "starting_structure": "a calculated one, made by putting other elements into a structure from the Materials Project or the Crystallography Open Database and relaxing it with the learned potential PET-OMat"}, "values": {"mean_charges_e": {"Ag": 0.96, "Mg": 1.77, "Pt": 1.6, "O": -0.99}, "charges_of_unlike_sites_e": {"O1": -1.09, "O2": -0.94}, "mean_basin_volumes_Å3": {"Ag": 16.0, "Mg": 5.2, "Pt": 13.4, "O": 11.2}}, "ground_state": {"method": "r²SCAN", "program": "our DFT code", "energy_above_hull_meV_per_atom": 40, "magnetic_order": "antiferromagnetic"}, "notes_on_the_results": {"notes": ["The remaining notes are on the crystal's structure and ground state.", "Without a U, the gap in r²SCAN of a compound with moments on an open d shell can be several times too narrow."]}, "run_times": {"this_property": ["Our DFT code, r²SCAN single point with Bader charges (20 atoms, 180 k-points, spin-polarised): 27 s on 16 vCPUs (AMD EPYC)."]}}